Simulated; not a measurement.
{"formula": "MgCr2Al10", "space_group": "Cmcm", "property": "orbital make-up of the electronic states", "method": {"name": "r²SCAN, with Löwdin's projections of the states", "program": "our DFT code", "known_error": "In our tests on 61 crystals, our DFT code and VASP agreed within 0.05 eV on a centre and 1 point on a share nine times in ten, but another choice of orbitals often changes a share by 10 to 60% of itself, and typically moves a centre by 0.1 eV, or by 0.3 for an early metal's d and 0.7 for a metal's p."}, "notes": ["Our DFT code projects the states on free atoms' orbitals, made orthogonal by Löwdin's method, and our own script averages over energy, so counts and shares are approximate.", "A shell's centre is the mean energy of the middle 80% of its filled states, over all its element's atoms, and its marks are the means around their 10% and 90% points. Its count includes its share of the bonds, so a formally empty shell has one too.", "Energies are from the Fermi level, and states are counted down to −17 eV. A shell may have gaps between its marks, so its centre is a mean and needn't be a level. Weight in a distant band can pull a mark far out, and the centre too.", "Densities of states are of both spins, and are converged to about 5%, except beside narrow peaks and in dips. Those at the Fermi level are averaged over about 0.1 eV, so beside a steep edge they take in its tail.", "The rest of the states lies in shells that aren't named, such as most elements' outer s, or in no orbital, as between the atoms. Most metals' empty p shells aren't projected on, so their neighbours' counts and shares take in part of that weight.", "The remaining notes are on the crystal's structure and ground state.", "r²SCAN puts the magnetic metals Cr, Fe and Co too low in energy beside many of their compounds, so one that has been made can seem unstable, most of all where that element is among its competing phases.", "r²SCAN can give a metal moments that are too large, or that the real one lacks, and can choose the wrong order."], "values": {"filled_shells": {"Cr 3d": {"electrons_per_atom": 5.4, "centre_eV": -2.08, "lower_mark_eV": -4.3, "upper_mark_eV": -0.6}, "Al 3p": {"electrons_per_atom": 2.2, "centre_eV": -3.93, "lower_mark_eV": -8.1, "upper_mark_eV": -0.8}}, "states_at_the_fermi_level_per_eV_per_atom": 0.38, "mean_states_per_eV_per_atom_in_ranges_from_the_fermi_level": {"−1.5 to 0 eV": 0.48, "−0.3 to 0 eV": 0.4, "0 to 0.3 eV": 0.36, "0 to 1.5 eV": 0.45}, "shares_at_the_fermi_level_percent": {"Al 3p": 47, "Cr 3d": 33, "the rest": 20}, "states_at_the_fermi_level_per_eV_per_atom_of_its_element": {"Cr 3d": 0.82, "Al 3p": 0.24}}, "structure": {"cell": {"a": 9.026, "b": 10.418, "c": 9.022}, "sites": [["Mg", "4c", 0, 0.1376, 0.25], ["Cr", "8d", 0.25, 0.25, 0], ["Al", "8e", 0.2318, 0, 0], ["Al", "8f", 0, 0.1458, 0.5982], ["Al", "8f", 0, 0.3745, 0.0372], ["Al", "8g", 0.152, 0.6296, 0.25], ["Al", "8g", 0.2216, 0.3651, 0.25]], "relaxed_in": "r²SCAN", "starting_structure": "a calculated one from the Alexandria database"}, "ground_state": {"method": "r²SCAN", "program": "our DFT code", "energy_above_hull_meV_per_atom": 78, "magnetic_order": "ferromagnetic"}, "notes_on_the_results": {"notes": ["Within 1.5 eV of the Fermi level the density of states, per eV and atom and averaged over about 0.1 eV, is highest (0.63) at −1.20 eV. Within 1.5 eV of the Fermi level it is lowest (0.32) at +0.40 eV."]}, "run_times": {"this_property": ["Our DFT code, r²SCAN single point with density of states (26 atoms, 100 k-points, 800-point k-mesh for the density of states, spin-polarised): 61 s on 16 vCPUs (AMD EPYC)."]}}